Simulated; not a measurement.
{"formula": "PbBi2MgO6", "space_group": "R3", "property": "refractive index and optical absorption", "method": {"name": "r²SCAN by independent particles, moved to HSE06's gap, without excitons, local fields, phonons or spin–orbit coupling", "program": "dft", "known_error": "In our tests on 54 crystals with direct gaps over 1.2 eV, it missed the refractive index measured below the gap by 3% on average, while Abbe numbers were about a quarter too high, and absorption near the edge was often only half the measured."}, "notes": ["If p, d or f levels of Pb and Bi form a band edge, spin–orbit coupling mixes them, which can brighten a weak or forbidden transition, though not one that parity forbids.", "The onsets share the error of HSE06's gap. In our tests on 150 semiconductors to which it gave 1 to 4 eV, HSE06 missed the measured gap by 0.3 eV on average, and was up to about 1 eV too narrow in ionic ones.", "Coordinates of k are in the reciprocal axes of the conventional cell.", "The remaining notes are on the crystal's structure and ground state.", "The gap in r²SCAN is typically 20 to 30% too narrow, by our tests."], "caution": "Some of these results are doubtful; see the notes after them.", "values": {"refractive_index_at_long_wavelengths": 2.29, "electronic_permittivity": 5.26, "refractive_index_at_589_nm": 2.4, "refractive_index_at_589_nm_by_polarisation": {"across c": 2.42, "along c": 2.34}, "birefringence_at_long_wavelengths": 0.064, "birefringence_at_589_nm": 0.084, "abbe_number": 16, "onset_of_direct_absorption_at_1_per_μm_eV": 3.69, "onset_above_band_gap_eV": 0.35, "onset_of_direct_absorption_at_10_per_μm_eV": 3.69, "direct_absorption_at_589_nm_per_μm": 0, "efficiency_of_an_ideal_solar_cell_0.5_μm_thick_by_direct_absorption_percent": 0.5}, "structure": {"cell": {"a": 5.811, "c": 14.484}, "sites": [["Pb", "3a", 0, 0, 0], ["Bi", "3a", 0, 0, 0.2159], ["Bi", "3a", 0, 0, 0.7186], ["Mg", "3a", 0, 0, 0.5006], ["O", "9b", 0.0273, 0.6016, 0.7743], ["O", "9b", 0.0371, 0.4333, 0.2715]], "relaxed_in": "r²SCAN", "starting_structure": "a calculated one from the Alexandria database"}, "ground_state": {"method": "r²SCAN", "program": "dft", "energy_above_hull_meV_per_atom": 32, "magnetic_order": "none"}, "notes_on_the_results": {"notes": ["Every transition is moved up by 0.86 eV, which makes the least direct gap 3.69 eV, as in HSE06. The band gap in HSE06 is 3.34 eV, and without phonons nothing is absorbed between the two.", "The transition across r²SCAN's least direct gap, at a point near k = (0.22, −0.12, 0.02), is weak: its Kane energy 2|p|²/m is 0.10 eV, as a mean over polarisations (0.06 across c and 0.16 along c). The first transition at that point whose mean Kane energy is 1 eV or more lies 2.59 eV higher. But absorption is strong just above that gap, so the transition across the least direct gap doesn't describe the edge.", "Up to 11 eV, the mean ε₂, smoothed by 0.1 eV, has peaks of 4.9 at 3.9 eV, 7.5 at 5.4 eV and 8.3 at 7.4 eV.", "Spin–orbit coupling, which is left out, narrows the least direct gap by 0.07 eV, and may move the onsets by as much."]}, "run_times": {"this_property": ["HSE06 single point with band energies (10 atoms, 4×4×4 k-mesh, bands at 3 k-points): 25 s on 16 vCPUs (Intel Xeon).", "r²SCAN single point with independent-particle optics (10 atoms, 5×5×5 k-mesh, 76 bands, k·p interpolation between the k-points): 26 s on 4 vCPUs (AMD EPYC).", "r²SCAN single point with independent-particle optics (10 atoms, 5×5×5 k-mesh, 1 k-point for the optics, 17 empty bands): 10 s on 4 vCPUs (AMD EPYC).", "Together these used 9.1 vCPU-minutes."]}}